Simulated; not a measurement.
{"formula": "MnSiO3", "space_group": "P2_1/c", "property": "relaxed structure and ground state", "method": {"name": "r²SCAN+U (U = 1.7 eV on Mn)", "program": "dft", "in_general": "The crystal is relaxed with density functional theory in a plane-wave PAW code, using r²SCAN+U, with spin. That is r²SCAN, a meta-GGA functional, with Dudarev's U of 1.4 eV on Ti, 1 eV on V, 1 eV on Cr, 1.7 eV on Mn, 2.5 eV on Fe, 2.3 eV on Co, 2.4 eV on Ni, 2.7 eV on Mo and 3 eV on W. DFT starts from a learned potential's guess (PET-MAD or PET-OMat) where that lies near the starting structure, and from the starting structure too where the guess goes far. A few collinear magnetic orders are tried wherever a moment survives, and the relaxation keeps the starting symmetry unless such an order, or an order of the orbitals, lowers it. All this is at 0 K, for perfectly ordered crystals, without zero-point energy, spin–orbit coupling or long-range dispersion forces. Each U acts on the metal's d orbitals, made orthogonal to its neighbours' orbitals. Shinagawa et al. fitted the values to oxides' enthalpies and cathodes' voltages (2026, arXiv:2611.35542), and we refitted V's and Fe's to measured enthalpies, since theirs act on other orbitals and are too strong on these. With a U the d electrons can settle in several states. So where a magnetic ion's electrons have a choice of orbitals, or a magnet has little or no gap, the DFT code searches for the lowest state within the cell. Where its orbitals have less symmetry than the crystal, the atoms are free to follow. Bonding puts some charge into orbitals that are formally empty, most often under 0.4 of an electron for each orbital and spin, but up to about 0.75 in those that point at the anions around trivalent or tetravalent Mn or Ni. So a d shell's printed occupations add up to more than its ion's count, by about 0.3 for a divalent ion in an oxide, 1 for a trivalent one, 2 for a tetravalent one, and 2 to 4.5 where it is formally empty.", "caveats": ["The reference energies of O₂, F₂, Cl₂ and each metal with a U, and most values of U, were fitted to measured formation enthalpies, which may have included this crystal's."]}, "values": {"volume_Å3_per_atom": 11.51, "density_g_per_cm3": 3.78, "formation_energy_eV_per_atom": -2.707, "band_gap_eV": 3.26, "least_direct_gap_eV": 3.3, "magnetic_order": "antiferromagnetic", "net_spin_moment_μB_per_formula_unit": 0.0, "largest_atomic_spin_moment_μB": 4.23}, "structure": {"cell": {"a": 9.616, "b": 9.234, "c": 5.318, "beta": 102.89}, "sites": [["Mn", "4e", 0.2481, 0.0122, 0.4797], ["Mn", "4e", 0.249, 0.649, 0.4836], ["Si", "4e", 0.0505, 0.1653, 0.8004], ["Si", "4e", 0.4552, 0.1628, 0.2414], ["O", "4e", 0.1013, 0.213, 0.1081], ["O", "4e", 0.1225, 0.6593, 0.77], ["O", "4e", 0.1297, 0.0182, 0.7548], ["O", "4e", 0.3722, 0.6615, 0.1945], ["O", "4e", 0.3801, 0.0071, 0.2187], ["O", "4e", 0.3968, 0.2404, 0.4792]], "relaxed_in": "r²SCAN+U (U = 1.7 eV on Mn)", "starting_structure": "a measured one from the Crystallography Open Database", "before_relaxation": {"space_group": "P2_1/c", "cell": {"a": 9.627, "b": 9.179, "c": 5.298, "beta": 103.29}, "sites": [["Mn", "4e", 0.2465, 0.0181, 0.4757], ["Mn", "4e", 0.249, 0.6507, 0.4809], ["Si", "4e", 0.0498, 0.1646, 0.805], ["Si", "4e", 0.4569, 0.1615, 0.2431], ["O", "4e", 0.1017, 0.2106, 0.1166], ["O", "4e", 0.1226, 0.659, 0.768], ["O", "4e", 0.1294, 0.0185, 0.7544], ["O", "4e", 0.3709, 0.6587, 0.1921], ["O", "4e", 0.3794, 0.0058, 0.2156], ["O", "4e", 0.3976, 0.2367, 0.4846]]}}, "measured": ["Measured at an unlisted temperature: a = 9.627 Å, b = 9.179 Å, c = 5.298 Å and β = 103.29° (Tokonami et al., Mineralogical Journal 9, 424, 1979; COD 1544671). That crystal was made under high pressure. The relaxed volume is 1.0% larger. In the measured cell, the relaxed fractional coordinates put every atom within 0.06 Å of its measured place."], "notes_on_the_results": {"notes": ["Relaxed MnSiO₃: space group P2_1/c, 40 atoms in the primitive cell, 11.51 Å³ per atom, 3.78 g/cm³", "Neighbours: Mn1 has 6 O (4 at 2.05 to 2.17 and 2 at 2.55 to 2.84 Å) [1 more O at 3.05 Å]. Mn2 has 6 O at 2.13 to 2.30 Å [MnO₆ octahedron, angles 79 to 97°]. Si1 and Si2 have 4 O at 1.60 to 1.67 Å [SiO₄ tetrahedron, angles 103 to 116°]. O1 and O6 have 2 Si at 1.65 to 1.67 Å (136 to 141° apart) and 1 Mn at 2.55 to 2.84 Å. O2 and O4 have 1 Si at 1.62 Å and 3 Mn at 2.14 to 2.30 Å. O3 and O5 have 1 Si at 1.60 Å and 2 Mn at 2.05 to 2.14 Å. The shortest Mn–Si distance is 2.94 Å, Mn–Mn 3.03 Å and Si–Si 3.09 Å.", "DFT ends in this structure both from the starting structure and from a learned potential's guess.", "Formation energy: −2.707 eV per atom, from Mn's fitted energy, Si (space group Fd-3m) and O₂'s fitted energy.", "Magnetism: antiferromagnetic, with no net moment. Spins are opposed in all of the Mn1–Mn2 pairs at 3.03 Å and in all at 3.06 Å. The spins form alternating (1 0 −1) layers, 2.5 Å apart. The moments within atomic spheres, whose radii are about 0.4 of each atom's shortest bond and so grow with it, are Mn1 ±4.12, Mn2 ±4.23 μB.", "This is the lowest state found from 54 collinear starts. On the structure relaxed from parallel spins, rougher runs with fewer k-points give the states these energies in meV per Mn, by the share of pairs that are opposed: this order (all of Mn1–Mn2 at 3.07 Å, all of Mn2–Mn2 at 3.24 Å, all of Mn1–Mn1 at 4.79 Å and all at 4.84 Å), −12.7; all of Mn1–Mn2 at 3.07 Å, all of Mn2–Mn2 at 3.24 Å, none of Mn1–Mn1 at 4.79 Å and all at 4.84 Å, −12.5; all of Mn1–Mn2 at 3.07 Å, all of Mn2–Mn2 at 3.24 Å, all of Mn1–Mn1 at 4.79 Å and none at 4.84 Å, −12.1; parallel, 0. With each relaxed and with the full k-points, this state lies 14.7 meV per Mn below parallel spins. The list leaves out further states, from −12.0 up.", "Occupations of the d shells' natural orbitals, out of 1 for each spin, with U = 1.7 eV on Mn: Mn1, majority 1.00 × 3, 0.99, 0.98 and minority 0.10, 0.06, 0.04, 0.03, 0.02; Mn2, majority 1.00 × 3, 0.99 × 2 and minority 0.09, 0.08, 0.03, 0.02 × 2.", "Band gap (r²SCAN+U): 3.26 eV, indirect, from a point near k = (0.21, 0, −0.41) to Γ. The least direct gap is 3.30 eV, at Γ. Here k is in the reciprocal axes of the conventional cell."]}, "run_times": {"this_calculation": ["The learned potential PET-OMat, first guess at the structure, which DFT may not use (40 atoms): 13 s on 4 vCPUs (Intel Xeon).", "r²SCAN+U single point, 61 runs (spin-polarised): from 15 s (40 atoms, 16 k-points, light settings) to 4.6 min (40 atoms, 84 k-points) on 4 vCPUs, summing to 52 min.", "r²SCAN+U single point (40 atoms, 84 k-points, spin-polarised): 24 s on 16 vCPUs (AMD EPYC).", "r²SCAN+U relaxation, 4 runs (40 atoms, spin-polarised): from 51 s (16 k-points, 6 steps) to 5.4 min (24 k-points, 9 steps) on 4 vCPUs, summing to 9.6 min.", "r²SCAN+U relaxation (40 atoms, 24 k-points, spin-polarised, 8 steps): 91 s on 16 vCPUs (Intel Xeon).", "r²SCAN+U single point with band energies (40 atoms, 84 k-points, bands at 67 k-points, spin-polarised): 84 s on 16 vCPUs (AMD EPYC).", "r²SCAN+U single point with band energies (40 atoms, 84 k-points, bands at 21 k-points, spin-polarised): 7.5 min on 4 vCPUs (Intel Xeon Platinum 8259CL).", "r²SCAN+U single point with band energies (40 atoms, 84 k-points, bands at 10 k-points, spin-polarised): 5 s on one H100 GPU.", "Together these used 5.5 vCPU-hours and 5 s of an H100."]}}